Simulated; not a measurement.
{"formula": "TaV", "space_group": "Cmcm", "property": "relaxed structure and formation energy", "method": {"name": "r²SCAN", "program": "dft", "known_error": "On alloys and other crystals with few anions or none in our tests, it missed measured formation enthalpies by 0.05 eV per atom and volumes by 1.5% on average. Its competing phases and elements may have used any of our builds. Put on one zero, their energies agreed within 0.13 meV per atom in nine of ten, but about one magnetic run in fifty ended in another state."}, "notes": ["A learned potential took the relaxation's first steps, and DFT finished it. No distortion of lower symmetry was looked for, except any that an order of spins or orbitals brings, so the crystal may be unstable against one.", "The values with spin–orbit coupling rest on a further run, with no atom moved. All the others leave it out.", "The hull is built from a list of measured and predicted phases of these elements, in the same method. Most of those were relaxed by a learned potential and then loosely by DFT, which in a few left the potential's cell as it was.", "In our tests the cohesive energies of 22 transition metals missed by 0.4 eV per atom on average, and a compound carries its elements' errors in proportion.", "The states at the Fermi level are averaged over about 0.1 eV.", "A label such as Ta1 counts that element's sites, in the structure's order.", "The formation energy is relative to bcc Ta and bcc V."], "values": {"formation_energy_eV_per_atom": -0.065, "energy_above_hull_meV_per_atom": 40, "cohesive_energy_eV_per_atom": 6.38, "band_gap_eV": 0.0, "states_at_fermi_level_per_eV_per_atom": 0.7, "unenhanced_sommerfeld_coefficient_mJ_per_K2_per_mol_of_atoms": 1.65, "density_g_per_cm3": 12.16, "volume_Å3_per_atom": 15.84, "magnetic_order": "none", "formation_energy_with_spin_orbit_eV_per_atom": -0.072, "band_gap_with_spin_orbit_eV": 0.0, "states_at_fermi_level_with_spin_orbit_per_eV_per_atom": 0.68, "dimensions_of_bonding": 3, "is_polar": false, "nearest_neighbours_Å": {"V–V": 2.54, "Ta–V": 2.55, "Ta–Ta": 2.95}, "neighbours": {"Ta1": "6 V (2 at 2.55, 2 at 2.58 and 2 at 2.64 Å) and 6 Ta (2 at 2.95 and 4 at 2.99 Å) [icosahedron]", "Ta2": "7 Ta at 2.95 to 3.15 Å and 9 V at 2.96 to 3.07 Å", "V1": "4 V at 2.54 Å and 8 Ta (2 at 2.58, 4 at 3.00 and 2 at 3.07 Å) [icosahedron]", "V2": "4 V (3 at 2.54 and 1 at 2.57 Å) and 8 Ta (2 at 2.55 to 2.64 and 6 at 2.96 to 3.05 Å) [icosahedron]"}, "lowest_mixture_of_other_formulas": [{"formula": "TaV2", "space_group": "P6_3/mmc", "share_of_atoms": 0.75, "formation_energy_eV_per_atom": -0.136, "structure_is_by_analogy": true}, {"formula": "Ta", "space_group": "P-42_1m", "share_of_atoms": 0.25, "formation_energy_eV_per_atom": -0.01, "lies_below_the_elements_reference": true, "structure_is_from": "the Materials Project"}], "energy_above_that_mixture_meV_per_atom": 40}, "structure": {"cell": {"a": 5.114, "b": 9.035, "c": 8.226}, "sites": [["Ta", "4c", 0, 0.1732, 0.25], ["Ta", "8f", 0, 0.3348, 0.5617], ["V", "4a", 0, 0, 0], ["V", "8g", 0.2486, 0.4181, 0.25]], "relaxed_in": "r²SCAN", "before_relaxation": {"source": "a calculated one from the Open Quantum Materials Database", "space_group": "Cmcm", "cell": {"a": 5.105, "b": 9.096, "c": 8.248}, "sites": [["Ta", "4c", 0, 0.1737, 0.25], ["Ta", "8f", 0, 0.3353, 0.5616], ["V", "4a", 0, 0, 0], ["V", "8g", 0.249, 0.4185, 0.25]]}}, "notes_on_the_results": {"notes": ["Another structure of this formula, one from OQMD in space group P6_3/mmc, lies 17 meV per atom below the crystal. That structure has a formation energy of −0.082 eV per atom and 15.8 Å³ per atom, and is listed with 12 atoms in its primitive cell. On its own mesh of k-points, that structure's gap is zero in r²SCAN.", "The TaV₂ in the mixture lies 15 meV per atom below a measured form, which is in space group Fd-3m (COD 1527465).", "No lower state came from starting with parallel or opposed spins."]}, "run_times": {"relaxation_and_ground_state": ["The learned potential PET-OMat, first guess at the structure, which DFT may not use (12 atoms): 7 s on 4 vCPUs (Intel Xeon).", "r²SCAN single point, 7 runs (12 atoms): from 15 s (192 k-points, light settings) to 40 s (180 k-points, spin-polarised, light settings) on 4 vCPUs (Intel Xeon), summing to 3.5 min.", "r²SCAN single point, 10 runs: from 9 s (12 atoms, 500 k-points) to 40 s (24 atoms, 96 k-points, spin-polarised, light settings) on 16 vCPUs, summing to 3.5 min.", "r²SCAN relaxation (12 atoms, 240 k-points, 5 steps): 14 s on 16 vCPUs (Intel Xeon).", "r²SCAN single point with band energies (12 atoms, 256 k-points, bands at 222 k-points): 18 s on 16 vCPUs (Intel Xeon).", "r²SCAN single point with density of states (12 atoms, 108 k-points, 864-point k-mesh for the density of states): 24 s on 16 vCPUs (Intel Xeon).", "r²SCAN+SOC single point with density of states (12 atoms, 108 k-points, 864-point k-mesh for the density of states): 45 s on 16 vCPUs (Intel Xeon).", "Together these used 97 vCPU-minutes."]}}